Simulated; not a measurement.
{"formula": "OsSbSe", "space_group": "P2_1/c", "property": "point defect", "of": {"defect": "Os vacancy"}, "method": {"name": "r²SCAN supercell at one k-point, searched from several starting structures in PBEsol, corrected for its size, and set against HSE06's band edges", "program": "VASP 6.6.1, with our DFT code for the band edges and the permittivity, and pydefect 0.10.1 for the correction"}, "notes": ["Charges from +2 to −4 were calculated, in a supercell of 48 atoms whose images lie 9.5 Å apart. There, at one mean-value k-point, away from Γ, VASP relaxed 17 defect structures with PBEsol, and then, with r²SCAN, the best at each charge that the defect held. A relaxation stops, often at its first step in the second functional, once it is predicted to gain under 4 meV more in the first or 8 meV in the second, and that gain is counted. One that runs out of steps may have up to 50 meV left. The size correction (after Kumagai and Oba) uses a static permittivity of 24 to 26 by axis.", "This method has missed carriers that trap themselves on low-spin Co in its oxides, so it may miss one on Os here, and a level near a band edge may in truth be deeper.", "The remaining notes are on the crystal's structure and ground state.", "The gap in r²SCAN is typically 20 to 30% too narrow, by our tests.", "With spin–orbit coupling a gap in r²SCAN is usually too narrow, so it needn't be nearer the real one than the gap without."], "caution": "Some of these results are doubtful; see the notes after them.", "structure": {"cell": {"a": 6.414, "b": 6.338, "c": 6.454, "beta": 112.8}, "sites": [["Os", "4e", 0.2131, 0.0053, 0.2001], ["Sb", "4e", 0.3553, 0.635, 0.121], ["Se", "4e", 0.1502, 0.1331, 0.8175]], "relaxed_in": "r²SCAN", "starting_structure": "a calculated one from the Materials Project"}, "values": {"host_band_gap_eV": 1.79, "stable_charges": [0, -1, -2, -3], "further_charges_may_be_stable": true, "transition_levels": [{"charges": "0/-1", "above_valence_band_eV": 0.88, "below_conduction_band_eV": 0.91}, {"charges": "-1/-2", "above_valence_band_eV": 0.99, "below_conduction_band_eV": 0.8}, {"charges": "-2/-3", "above_valence_band_eV": 1.43, "below_conduction_band_eV": 0.36}], "formation_energy_with_fermi_level_at_valence_band_top_eV": {"0": 2.16, "-1": 3.04, "-2": 4.03, "-3": 5.45}, "formation_energy_with_fermi_level_in_mid_gap_eV": 2.14, "growth_for_these_energies": {"favours_the_defect": "most", "chemical_potentials_from_elements_at_0_K_eV": {"Os": -0.24}, "in_equilibrium_with": ["elemental Sb", "solid Sb₂Se₃ from the Materials Project"]}, "opposite_growth": {"chemical_potentials_from_elements_at_0_K_eV": {"Os": 0.0}, "in_equilibrium_with": ["elemental Os"], "adds_to_formation_energy_eV": 0.24}, "unpaired_electrons": {"0": 0, "-1": 1, "-2": 0, "-3": 1}, "capture_of_a_carrier": {"charge_before": 0, "captures": "electron", "zero_phonon_line_eV": 0.91, "relaxation_energy_eV": 0.12, "mean_phonon_energy_meV": 20, "huang_rhys_factor": 5.8, "classical_barrier_to_nonradiative_capture_eV": 1.32, "emission_peak_if_radiative_eV": 0.79, "emission_width_at_300_K_eV": 0.19}}, "ground_state": {"method": "r²SCAN", "program": "our DFT code", "energy_above_hull_meV_per_atom": 0, "magnetic_order": "none"}, "notes_on_the_results": {"notes": ["Aligned by the mean electrostatic potential, HSE06's valence-band top lies 0.37 eV below r²SCAN's, and its conduction-band bottom 0.18 eV above r²SCAN's, whose gap is 1.24 eV with the supercell's settings. These values leave out spin–orbit coupling, which narrows the ground state's gap by 0.12 eV. Unless it is said below, a deep level stays put while those edges move, so its depth changes by that edge's shift.", "It isn't clear whether one of its orbitals shifts with a band edge from r²SCAN to HSE06, which leaves its donor level (between 1.05 and 1.54 eV below the conduction-band bottom) and its level (−3/−4) unsettled.", "At a charge of 0, its 3 nearest Se (at first 2.45 to 2.50 Å away) move by under 0.05 Å on average, its 3 nearest Sb (at first 2.64 to 2.68 Å away) move by under 0.05 Å on average, and its nearest Os (at first 2.95 Å away) moves about 0.05 Å outwards. At a charge of −1, with one unpaired electron and 48% of the atoms' spin on two Os and one Se, its 3 nearest Se (at first 2.45 to 2.50 Å away) move about 0.05 Å inwards, its 3 nearest Sb (at first 2.64 to 2.68 Å away) move by under 0.05 Å on average, and its nearest Os (at first 2.95 Å away) moves about 0.05 Å outwards. At a charge of +1, with one unpaired electron, its 3 nearest Se (at first 2.45 to 2.50 Å away) move by under 0.05 Å on average, its 3 nearest Sb (at first 2.64 to 2.68 Å away) move about 0.05 Å outwards, and its nearest Os (at first 2.95 Å away) moves about 0.05 Å outwards. At a charge of −2, its 3 nearest Se (at first 2.45 to 2.50 Å away) move about 0.05 Å inwards, its 3 nearest Sb (at first 2.64 to 2.68 Å away) move about 0.05 Å inwards, and its nearest Os (at first 2.95 Å away) moves about 0.1 Å outwards. At a charge of −3, with one unpaired electron and 62% of the atoms' spin on three Os, one Sb and one Se, its 3 nearest Se (at first 2.45 to 2.50 Å away) move about 0.1 Å inwards, its 3 nearest Sb (at first 2.64 to 2.68 Å away) move about 0.05 Å inwards, and its nearest Os (at first 2.95 Å away) moves about 0.1 Å outwards.", "At a charge of 0 the defect can capture an electron from the conduction-band bottom, which frees 0.91 eV. The atoms then move, by 1.6 amu^½ Å in mass-weighted distance, and give 0.12 eV to phonons, so the emission peaks at 0.79 eV. Of that relaxation, 0.03 eV is the correction for the cell's size, mostly for the ions' polarisation beyond it. The motion and its forces are only those within the cell. By the forces that set off that motion, the phonons' mean energy is 20 meV, and so the Huang–Rhys factor is 5.8. That makes the band 0.12 eV wide at half its height in the cold, and 0.19 eV at 300 K. The two states' parabolas cross 1.3 eV up, which is the classical barrier to capture without light. Any error in HSE06's gap passes into these energies. Stiff modes rule the phonons' mean energy, so the Huang–Rhys factor is a lower bound. In our tests in GaN, this method's emission peaks were 0.15 to 0.9 eV too low.", "The energy at a charge of +1 turns on whether one of its orbitals shifts with a band edge from r²SCAN to HSE06, so neither that nor its levels are settled. The energy at a charge of −4 turns on whether one of its orbitals shifts with a band edge from r²SCAN to HSE06, so neither that nor its levels are settled. Two or more of the vacancy's holes can bond the anions around it in many ways, and the search began from few of those. In our tests on cations' vacancies a wider one lowered some states by over 1 eV, and changed the stable charges of 25 of 38, mostly by adding a positive one low in the gap. So at the charges that hold that many holes the energy may be too high, and a stable charge or a level may be missing or wrong. Whether a charge more positive than 0 is stable isn't known, since that turns on an energy that this method can't give. Whether a charge more negative than −3 is stable isn't known, since that turns on an energy that this method can't give.", "These numbers aren't settled, and are only for information. With the Fermi level at the valence-band top, the formation energy came out at 1.65 eV at a charge of +2, 1.42 eV at +1 and 7.06 eV at −4. Counted from the valence-band top, the runs put the level (+1/0) at 0.74 eV and the level (−3/−4) at 1.60 eV.", "The charge −1 is stable by only 0.05 eV, which is within this method's error, so it may not be stable at all."], "on_the_method": {"known_error": "This sort of defect wasn't checked systematically, but donors' levels deeper than 0.1 eV were 0.4 eV from measured ones on average, and anion vacancies' 0.6 eV; formation energies were 0.5 eV off for Schottky and Frenkel pairs, nearly all in halides, and a like calculation of neutral oxygen vacancies was 0.8 eV off."}}, "run_times": {"this_property": ["Our DFT code, r²SCAN single point (12 atoms, 40 k-points): 10 s on 4 vCPUs (Intel Xeon).", "Our DFT code, HSE06 single point with band energies (12 atoms, 72 k-points, bands at 7 k-points): 4.8 min on 16 vCPUs (Intel Xeon).", "Our DFT code, r²SCAN single point with band energies (12 atoms, 80 k-points, bands at 4 k-points): 17 s on 4 vCPUs (Intel Xeon).", "Our DFT code, r²SCAN DFPT Γ-point phonons, permittivity and Born charges with their ground state (12 atoms, 96 k-points, further k-points of its own for the field's response): 1.8 min on 16 vCPUs (Intel Xeon).", "pydefect, finite-size charge corrections, 23 runs: 2 to 4 s each on 4 vCPUs (AMD EPYC), summing to 54 s.", "Its runs, timed or not, include those on the perfect crystal, and any on an element, but not those behind its hull of competing phases."]}}